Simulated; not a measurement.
{"property": "capture of carriers at a defect's level", "host": "rutile GeO₂", "formula": "GeO2", "space_group": "P4_2/mnm", "defect": "Nb on a site of Ge", "symbol": "Nb_Ge", "level": "(+1/0)", "series": ["Capture at the levels of Nb_Ge in rutile GeO₂", "Capture at the (+1/0) level of Nb_Ge in rutile GeO₂, alone and with a neighbouring defect", "Capture at the (+1/0) level of defects on a site of Ge in rutile GeO₂", "Capture at the (+1/0) level of Nb on a cation's site, in several hosts"], "method": "Every value is calculated by DFT, and not measured, in our plane-wave PAW DFT code. Each is under its method's name: the screened hybrid HSE06; DD-r²SCAN, which is r²SCAN with a share of 1/ε∞ = 0.249 of unscreened exact exchange; the middle-range hybrid HISS; or plain r²SCAN, whose gap is too narrow. The cell has 144 sites, on r²SCAN's lattice, with one mean-value k-point and smooth cutoffs centred on 510 eV (HSE06 and HISS) and 540 eV (DD-r²SCAN and r²SCAN). Each charge's start came from a search of many sites, shapes and spins in r²SCAN and HSE06. HSE06 relaxed those starts. To find two states that a downhill path joins, one charge's structure is then given the other charge and relaxed. Each method relaxed both states at those spins, and followed each along the line through the minima, with closed shells kept unpolarised. Lower electronic states were searched for at both minima's structures, and not at the other points. The points take a looser SCF tolerance than the default, which moved a test's energy by under 0.2 meV. Where the carrier leaves its orbital on the defect, the difference of the two curves is extended as a straight line. Levels have Kumagai and Oba's correction (Phys. Rev. B 89, 195205), and count from that method's own band edges. The ions beyond the cell are added, as a second vibration that a point charge displaces, to the relaxation energies, Huang–Rhys factors, light, barriers and cross-sections. Cross-sections follow Alkauskas, Yan and Van de Walle (Phys. Rev. B 90, 075202), on each method's anharmonic curves. All take HSE06's electron–phonon coupling with the bands within 26 meV of the edge, uncorrected for the cell's charge, and a point charge's Sommerfeld factor at HSE06's harmonic mean mass. That analysis is by our own code. There is no spin–orbit coupling, dispersion term, vibrational entropy or narrowing of the gap by vibrations.", "lab_check": {"result": "This kind missed most of the marks that were set before it was compared with measurements. Only its levels passed. The figures are HSE06's, mostly for Si, Ge and GaN, and no gate oxide or silicon nitride was checked.", "levels": "Passed in HSE06 and DD-r²SCAN, and missed in the other two. 55 of 57 were found, and missed by 0.13 eV on average (10% of the gap), and by up to 0.67. DD-r²SCAN's missed by 0.13, HISS's by 0.18 and r²SCAN's by 0.28. Differences within a host missed by 0.14 eV, which is 90% of their mean size, though those over 0.2 eV had the right sign in 93% of pairs. The only three in oxides (Ga₂O₃ and ZnO) were all about 0.4 eV too shallow (34 to 71% of their depth). HSE06's gaps of GaN and AlN are 8% too narrow, and the other hybrids' 5 to 16% too wide. Oxides' gaps may be further off.", "relaxation_energies": "Missed. 20 were too large by 0.17 eV on average (53% of the measured mean), as an offset and not a factor, and the other hybrids' were larger still. In GaN about 0.07 eV of that comes from how the measured ones are defined. Changes within a host were good to 28%, and those over 0.1 eV had the right sign in 96% of pairs. Ten phonon energies were 37% too low, largely as they leave out the ions beyond the cell.", "light": "Missed. All 16 energies were too low, by 0.45 eV on average (17%; DD-r²SCAN's missed by 12% and HISS's by 11%) and by up to 1.3 in ZnO, though changes over 0.2 eV within a host all had the right sign. Ten widths in GaN were within 11% on average, but their order was unreliable.", "cross_sections": "Missed badly. 30 of 44 got a value. The 16 that release under three times their relaxation energy were off by a median factor of 10, and by up to 10⁵. The other 14 were off by a median factor of about 6,000, and by up to 10¹⁰ or more, nearly all too low, as were all 7 at attractive centres.", "barriers": "Missed. The cross-sections' own had a value for only 11, which missed by 0.02 eV on average, or as much as their size. Of the 16 classical barriers on the curves, 8 were under 0.1 eV, and the rest were 0.12 to 2.3 eV. So a high barrier or a small cross-section here doesn't show that the real capture is slow."}, "known_error": "A random sample, of 69 levels of 25 defects, was repeated in HSE06 in a cell about twice as large, at one k-point. In gaps over 2 eV the levels moved by 0.3% of the gap on average, the relaxation energies by 1.5% of their mean and the barriers by 5% of theirs. In narrower gaps those were 1.3%, 7% and 27%, the last mostly in a few cases. Cross-sections typically moved under twofold, but at worst by over 10⁵ (in Ge). By the later, fuller set of those repeats, about one in nine distances between the minima, and one in seven Huang–Rhys factors, moved by 10% or more. Searching 26 crossings in all coordinates changed their barriers by about 20% of their mean, and lowered 5 by over 0.1 eV. In a small cell, VASP's HSE06 repeated 172 sums of the two relaxation energies to 0.3% of their mean in the wider gaps, and to 0.5% in the narrower. In one more it ended in another electronic state, and was 55% higher. A barrier that rests on an extended curve is rough. Searching 47 defects again, with three times the random moves, found a state that was over 0.1 eV lower at 5 of their 154 stable charges (3%), all in oxides.", "definitions": "Q is the mass-weighted distance along the straight line from the higher charge's minimum (x = 0) to the lower's (x = 1). A charge's relaxation energy is its energy at the other's structure above its own minimum. Its phonon energy is from the cell's curvature along Q about that minimum, and its Huang–Rhys factor counts the phonons in its relaxation. A barrier on the curves is the least classical energy at which the two states meet, with the carrier at its band's edge. Tunnelling or a crossing off the line can make a real activation energy far lower, and a repulsive centre's field adds to it. Marcus's is (released − λ)²/4λ, for the mean relaxation energy λ, where the two are within twofold. A capture is inverted if it releases more than the final charge's relaxation energy. Light's energies are vertical ones, between the level and that band's edge. They're given where they lie in the gap and both charges keep the carrier on the defect, and don't show that it glows. A width is at half height, for a Gaussian. It takes one vibration along the line for all those in the cell, and so is narrower than they would give wherever soft and stiff ones both take part. A cross-section is for direct capture by many phonons alone, into one final structure, and is the coefficient over √(3kT/m), with the density-of-states mass. It leaves out capture through excited or hydrogen-like states, other vibrations, Auger capture and light, so a real one can be far larger. The carrier is taken to be in its band, though many oxides trap holes by themselves. A host's atom between the sites, with an empty site beside it, has sometimes just swung aside by about 1 Å, with its bonds whole. A small v is a vacancy.", "band_gap_eV": {"HSE06": 3.77, "DD-r²SCAN": 5.0, "HISS": 5.04, "r²SCAN": 2.5}, "level_above_valence_band_eV": {"HSE06": 2.88, "DD-r²SCAN": 3.38, "HISS": 3.34, "r²SCAN": 2.11}, "distance_between_the_minima_u½Å": {"HSE06": 1.01, "DD-r²SCAN": 1.05, "HISS": 1.06, "r²SCAN": 0.96}, "longest_move_of_an_atom_Å": {"HSE06": 0.06, "DD-r²SCAN": 0.07, "HISS": 0.07, "r²SCAN": 0.06}, "part_of_each_relaxation_energy_from_ions_beyond_the_cell_eV": 0.32, "states": [{"charge": 1, "net_spin_μB": 0, "structure_in_HSE06": "One Nb lies on a 6-fold site of Ge, with 6 O at 1.95 to 1.97 Å.", "relaxation_energy_eV": {"HSE06": 0.81, "DD-r²SCAN": 0.87, "HISS": 0.9, "r²SCAN": 0.75}, "phonon_energy_meV": {"HSE06": 64, "DD-r²SCAN": 65, "HISS": 66, "r²SCAN": 63}, "Huang_Rhys_factor": {"HSE06": 11.0, "DD-r²SCAN": 12.0, "HISS": 12.0, "r²SCAN": 10.0}}, {"charge": 0, "net_spin_μB": 1, "structure_in_HSE06": "One Nb lies on a 6-fold site of Ge, with 6 O at 1.99 to 2.00 Å.", "relaxation_energy_eV": {"HSE06": 0.81, "DD-r²SCAN": 0.86, "HISS": 0.9, "r²SCAN": 0.74}, "phonon_energy_meV": {"HSE06": 63, "DD-r²SCAN": 64, "HISS": 65, "r²SCAN": 62}, "Huang_Rhys_factor": {"HSE06": 11.0, "DD-r²SCAN": 12.0, "HISS": 12.0, "r²SCAN": 10.0}}], "electron_capture": {"reaction": "Nb_Ge(+1) + e⁻ → Nb_Ge(0)", "centre": "attractive", "energy_released_eV": {"HSE06": 0.89, "DD-r²SCAN": 1.62, "HISS": 1.7, "r²SCAN": 0.39}, "barrier_on_the_curves_eV": {"HSE06": 0.0, "r²SCAN": 0.04}, "Marcus's_barrier_eV": {"HSE06": 0.0, "DD-r²SCAN": 0.17, "HISS": 0.18, "r²SCAN": 0.04}, "emitted_light_eV": {"HSE06": 0.09, "DD-r²SCAN": 0.76, "HISS": 0.8}, "its_width_at_0_K_eV": {"DD-r²SCAN": 0.59, "HISS": 0.61}, "absorbed_light_that_frees_the_carrier_eV": {"HSE06": 1.71, "DD-r²SCAN": 2.49, "HISS": 2.6, "r²SCAN": 1.14}, "doubts_on_the_cross_section": "An attractive centre often captures much faster through its hydrogen-like states.", "direct_multiphonon_cross_section_at_300_K_cm²": {"HSE06": 2.3e-15, "DD-r²SCAN": 1.3e-16, "HISS": 1.1e-16, "r²SCAN": 5.7e-16}, "its_range_among_the_hybrids_in_decades": 1.3, "in_HSE06": {"coupling_eV_per_u½Å": 0.02, "coupling_taken_at": "Nb_Ge(0)", "Sommerfeld_factor_at_300_K": 6.5, "coefficient_at_300_K_cm³_per_s": 5.2e-08, "cross_section_cm²": {"150 K": 4.8e-15, "450 K": 1.5e-15}, "its_activation_energy_near_300_K_eV": -0.03}}, "hole_capture": {"reaction": "Nb_Ge(0) + h⁺ → Nb_Ge(+1)", "centre": "neutral", "energy_released_eV": {"HSE06": 2.88, "DD-r²SCAN": 3.38, "HISS": 3.34, "r²SCAN": 2.11}, "Marcus's_barrier_eV": {"HSE06": 1.32, "DD-r²SCAN": 1.82, "HISS": 1.65, "r²SCAN": 0.63}, "emitted_light_eV": {"HSE06": 2.07, "DD-r²SCAN": 2.51, "HISS": 2.44, "r²SCAN": 1.36}, "its_width_at_0_K_eV": {"HSE06": 0.58, "DD-r²SCAN": 0.59, "HISS": 0.61, "r²SCAN": 0.56}, "absorbed_light_that_frees_the_carrier_eV": {"HSE06": 3.69, "DD-r²SCAN": 4.24, "HISS": 4.24}, "doubts_on_the_cross_section": "In HSE06 the capture releases over three times its relaxation energy, where one vibration gives far too little, and other routes usually take over. The coupling along the line is very weak, as it is where symmetry forbids it, so other vibrations, or a band just past the edge, may carry the capture.", "direct_multiphonon_cross_section_at_300_K_cm²": {"HSE06": "under 1e-24", "DD-r²SCAN": "under 1e-24", "HISS": "under 1e-24", "r²SCAN": "under 1e-24"}, "in_HSE06": {"coupling_eV_per_u½Å": 0.0, "coupling_taken_at": "Nb_Ge(+1)", "Sommerfeld_factor_at_300_K": 1.0}}, "agreement_between_methods": {"the_level_lies": {"in the gap's upper half": "HSE06, DD-r²SCAN, HISS and r²SCAN"}, "the_lower_barrier_on_the_curves_is": {"the electron's": "HSE06, DD-r²SCAN, HISS and r²SCAN"}, "the_electron's_capture_is": {"inverted": "HSE06, DD-r²SCAN and HISS", "not inverted": "r²SCAN"}, "the_hole's_capture_is": {"inverted": "HSE06, DD-r²SCAN, HISS and r²SCAN"}, "range_of_λ_among_the_hybrids_as_percent_of_its_mean": 11}, "atoms_in_HSE06": {"orbital_that_takes_the_carrier": "By Löwdin's projections at x = 0.5 and one k-point, which can make like atoms differ, it has 80% on Nb1 (mostly d), and 1% on the half of the atoms that is furthest from the defect.", "bonds_and_near_distances_that_change_most_Å_from_+1_to_0": ["O1–Nb1 1.947 → 2.003", "O2–Nb1 1.947 → 2.003", "O3–Nb1 1.948 → 2.003", "O4–Nb1 1.948 → 2.003", "Ge2–O1 1.936 → 1.884", "Ge1–O2 1.936 → 1.884"], "columns": "atom | place at x = 0, in Å from the defect's middle | move to x = 1, in Å | moments at x = 0 and 1, in μB | Bader charges likewise", "nearest_atoms": ["Nb1 | 0.00 0.00 0.00 | 0.00 0.00 0.00 | 0.00 0.77 | 3.03 2.62", "O1 | -0.87 -0.87 1.50 | -0.01 -0.01 0.06 | 0.00 0.02 | -1.28 -1.31", "O2 | -0.87 -0.87 -1.50 | -0.01 -0.01 -0.06 | 0.00 0.02 | -1.28 -1.31", "O3 | 0.88 0.88 1.50 | 0.01 0.01 0.06 | 0.00 0.02 | -1.28 -1.31", "O4 | 0.88 0.88 -1.50 | 0.01 0.01 -0.06 | 0.00 0.02 | -1.28 -1.31", "O5 | 1.39 -1.39 0.00 | 0.02 -0.01 0.00 | 0.00 0.00 | -1.29 -1.31", "O6 | -1.39 1.39 0.00 | -0.02 0.01 0.00 | 0.00 0.00 | -1.29 -1.31", "Ge1 | -2.24 -2.24 -1.45 | 0.03 0.03 -0.01 | 0.00 0.01 | 2.64 2.63", "Ge2 | -2.24 -2.24 1.45 | 0.03 0.03 0.01 | 0.00 0.01 | 2.64 2.63"]}, "curves_in_HSE06": {"columns": "x | Q in u½Å | the cell's energy in eV above its own minimum, of Nb_Ge(+1) | of Nb_Ge(0). Brackets mark a point that the curve leaves out, as one charge's electrons are changing their state there or before it, and a dash one that wasn't obtained.", "points": ["-2.23 | -2.25 | 2.607 | –", "-1.65 | -1.66 | 1.405 | –", "-1.09 | -1.10 | 0.605 | (1.966)", "-0.53 | -0.54 | 0.142 | 1.129", "0.00 | 0.00 | 0.000 | 0.483", "0.25 | 0.25 | 0.031 | 0.272", "0.50 | 0.50 | 0.124 | 0.121", "0.75 | 0.76 | 0.277 | 0.030", "1.00 | 1.01 | 0.491 | 0.000", "1.54 | 1.55 | 1.149 | 0.140", "2.11 | 2.13 | 2.147 | 0.600", "2.70 | 2.72 | 3.475 | 1.399", "3.32 | 3.35 | 5.195 | 2.599"]}, "host_crystal": {"primitive_cell_Å": ["0.0000 0.0000 2.8701", "4.4116 0.0000 0.0000", "0.0000 4.4116 0.0000"], "supercell_matrix": [[3, 0, 2], [-3, 2, 0], [-3, 0, 2]], "nearest_image_Å": 12.3, "means_over_directions_in_r²SCAN": {"optical_permittivity": 4.02, "static_permittivity": 13.1, "mean_longitudinal_optical_phonon_meV": 91}, "masses_of_one_band_and_valley_in_HSE06": {"electron": {"density_of_states": 0.27, "harmonic_mean": 0.27}, "hole": {"density_of_states": 1.3, "harmonic_mean": 1.3}}}, "run_times": ["HSE06 relaxation and search for lower electronic states in our DFT code, 3 runs (144 atoms): 18 to 26 s each on one H100.", "HSE06 in our DFT code: both charges' relaxations, the points of both curves, and the searches for lower electronic states (144 atoms): 149 s on one H100.", "HSE06 relaxation of the perfect supercell, and band edges in the primitive cell, in our DFT code (144 atoms): 15 s on one H100.", "HSE06 electron–phonon couplings with the band edges in our DFT code (144 atoms): 111 s on one H100.", "DD-r²SCAN in our DFT code: both charges' relaxations, the points of both curves, and the searches for lower electronic states (144 atoms): 166 s on one H100.", "DD-r²SCAN relaxation of the perfect supercell, and band edges in the primitive cell, in our DFT code (144 atoms): 16 s on one H100.", "HISS in our DFT code: both charges' relaxations, the points of both curves, and the searches for lower electronic states (144 atoms): 274 s on one H100.", "HISS relaxation of the perfect supercell, and band edges in the primitive cell, in our DFT code (144 atoms): 26 s on one H100.", "r²SCAN in our DFT code: both charges' relaxations, the points of both curves, and the searches for lower electronic states (144 atoms): 620 s on 32 vCPUs (AMD EPYC 9755).", "r²SCAN relaxation of the perfect supercell, and band edges in the primitive cell, in our DFT code (144 atoms): 33 s on 32 vCPUs (Intel Xeon)."]}